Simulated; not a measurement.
{"property": "XPS core-level shifts at a defect", "host": "quartz-type GeO₂", "formula": "GeO2", "space_group": "P3_121", "defect": "a vacancy of Ge", "symbol": "v_Ge(-2)", "charge": -2, "series": ["Core-level shifts of the host's atoms around native defects in quartz-type GeO₂"], "method": "Every value is calculated by DFT, and not measured, in the plane-wave PAW program VASP 6.6.1. The cell has 126 sites, on a lattice from r²SCAN in our DFT code, with one mean-value k-point, a cutoff of 410 eV, a finer grid for the density than usual and the PAW files Ge_d_GW and O. The start is the lowest state of this charge in an earlier search of many sites, shapes and spins, in r²SCAN and HSE06. Its relaxation is in the meta-GGA r²SCAN, as a closed shell. That state's bonds, charges and core levels are used to choose at most three atoms, within 5.5 Å of the defect. On that structure, r²SCAN, the screened hybrid HSE06 and the GGA PBEsol give each one's binding energy as the difference of two total energies (ΔSCF), without and with a whole core hole. Its electron leaves the cell, the valence electrons relax, and the atoms and the other core electrons are held. The hole has no spin, and there is no spin–orbit coupling. Such an energy holds a constant of the PAW file, so only its shift is given, from a reference in the same supercell. Our own code aligns each cell with the perfect one by its far atoms' core levels, and takes out the potential of a charged defect's images, as Kumagai and Oba's point charges (Phys. Rev. B 89, 195205) in the crystal's calculated static permittivity. Bader charges are from critic2, with the smooth valence density summed in the whole density's basins, so they can differ from all-electron ones. The warm-ups start from neutral atoms' density, which in a charged cell draws a harmless warning from VASP's mixer (BRMIX).", "definitions": "A positive shift is to a higher binding energy. It's that between two peaks of one sample, with one Fermi level, in the limit of few defects. A defect that moves the Fermi level also moves all the peaks together, which isn't counted. A charged defect's own potential is counted, with no screening by free carriers or by a nearby defect of the other sign. The initial-state part is from the Kohn–Sham core level in the ground state, and the screening part is the rest, which is negative where the electrons screen the hole better than at the reference. The final state is the one that an SCF with a closed shell reached, and there are no satellites, widths or intensities. Few atoms lie beside a dilute defect, so a shift doesn't show that its peak could be seen. A small v is a vacancy.", "lab_check": "This method missed its lab check, whose mark was a mean miss of 25%. On 36 shifts of a host's atom with one or two known bonds changed, r²SCAN's mean miss was 0.63 eV, or 56% of the measured shifts' mean size (59% in HSE06 and 52% in PBEsol). Of the 34 that were measured at 0.3 eV or more, it gave 33 the right sign and 1 almost no shift, but it gave the smaller shift of Si–H in silicon the wrong sign. All are lines of O, C, Si, Ge or As, so no metal's line was checked, and none was measured at a lone defect in a bulk crystal. They are of the same bond at a surface, at an interface or in a film, where its strain, screening and charge differ. Our shift was too large in 13 of the 14 where our defect was charged (mostly O–H), and too small in 15 of the 22 where it was neutral. On 6 shifts between two forms of a guest, mostly in heavily doped or implanted samples, r²SCAN's mean miss was 2.55 eV (89%), with every sign right. Most of that miss is from two shifts in SiO₂ between forms of opposite charge, which it made about 2.5 times too large.", "known_error": "In our tests in r²SCAN, a cell about twice as large moved 35 shifts at 16 charged defects by a mean 0.02 eV (1.5% of their mean size) and at most 0.08, and 12 shifts at 6 neutral ones by a mean 0.04 eV (6%) and at most 0.15, at a deep defect in silicon. A cutoff of 600 eV with harder PAW files for the light elements moved 20 shifts by a mean 0.01 eV (0.7%). Like atoms' core levels in the perfect cells differ by up to 0.04 eV, and mostly by under 0.01, so a shift of under 0.1 eV means little. Searching 61 defects again, with three times the random moves, found a lower state at 7 of their 183 stable charges (4%).", "lines": [{"line": "O 1s", "atom": "O2", "which": "part of the defect itself, on no site of O's own or sharing one", "neighbours_in_r²SCAN": "1 O at 1.48 Å and 1 Ge at 1.82 Å", "Bader_charge_in_r²SCAN_e": -0.58, "against": "the line of O in the perfect crystal", "note": "With the hole the lowest empty level lies only 0.08 eV in r²SCAN and 0.04 eV in PBEsol above the highest filled one, at this k-point, and the far atoms feel only part of the charge that they do of a hole in the perfect crystal (68% in PBEsol). So some charge may have fallen towards that hole, or another final state may lie close by, and this shift is less sure.", "shift_eV": {"r²SCAN": 0.27, "HSE06": 0.36, "PBEsol": 0.23}, "agreement_between_methods": "The three methods agree on the sign. They span 0.13 eV, or 45% of their mean size.", "parts_in_r²SCAN_eV": {"initial_state": 0.44, "screening": -0.17}, "alignment_and_images_included_in_r²SCAN_eV": -1.09, "reference_sites_in_r²SCAN": [{"neighbours": "2 Ge at 1.75 to 1.76 Å", "Bader_charge_e": -1.26}]}, {"line": "Ge 2p", "atom": "Ge6", "which": "the Ge whose bonds the defect changes most, or one of several such, which is on or near a site of its own, 1.9 Å from the nearest part of the defect", "neighbours_in_r²SCAN": "5 O at 1.80 to 1.91 Å and 1 Ge at 2.70 Å", "Bader_charge_in_r²SCAN_e": 2.5, "against": "the line of Ge in the perfect crystal", "shift_eV": {"r²SCAN": -1.64, "HSE06": -1.66, "PBEsol": -1.64}, "agreement_between_methods": "The three methods agree on the sign. They span 0.02 eV, or 1% of their mean size.", "parts_in_r²SCAN_eV": {"initial_state": -1.54, "screening": -0.1}, "alignment_and_images_included_in_r²SCAN_eV": -1.0, "reference_sites_in_r²SCAN": [{"neighbours": "4 O at 1.75 to 1.76 Å", "Bader_charge_e": 2.52}]}, {"line": "O 1s", "atom": "O1", "which": "of the O at and around the defect, the one with the largest initial-state shift, which is part of the defect itself, on no site of O's own or sharing one", "neighbours_in_r²SCAN": "2 Ge at 1.75 to 1.91 Å", "Bader_charge_in_r²SCAN_e": -1.23, "against": "the line of O in the perfect crystal", "shift_eV": {"r²SCAN": -2.56, "HSE06": -2.6, "PBEsol": -2.49}, "agreement_between_methods": "The three methods agree on the sign. They span 0.11 eV, or 4% of their mean size.", "parts_in_r²SCAN_eV": {"initial_state": -2.3, "screening": -0.26}, "alignment_and_images_included_in_r²SCAN_eV": -1.07, "reference_sites_in_r²SCAN": [{"neighbours": "2 Ge at 1.75 to 1.76 Å", "Bader_charge_e": -1.26}]}], "structure_in_r²SCAN": {"shape": "One O lies between the sites, with 2 Ge at 1.75 to 1.91 Å. One O lies between the sites, with 1 O at 1.48 Å and 1 Ge at 1.82 Å. A 2-fold site of O is empty, 1.26 Å from the O and 2.39 Å from the O. A 4-fold site of Ge is empty, 2.92 Å from the O and 1.13 Å from the O. A 2-fold site of O is empty, 3.85 Å from the O and 1.38 Å from the O. Those two atoms are 3.35 Å apart. Of the host's other atoms, these have drawn together: Ge–O from 3.42 to 1.98 Å.", "largest_force_eV_per_Å": 0.03, "triplet_above_the_closed_shell_at_this_structure_and_k_point_eV": 3.04, "nearest_and_most_shifted_atoms": {"columns": "atom, x, y and z (Å from the defect's middle), Bader charge (e), and initial-state shift (eV; Ge 2p and O 1s) from its own site in the perfect crystal, or for one of the defect's own atoms from its reference", "rows": ["O1 2.140 -0.262 -0.471 -1.23 -2.30", "O2 -0.903 -0.099 0.912 -0.58 +0.44", "O3 -1.314 -1.474 1.262 -0.62 +0.56", "Ge4 -2.025 1.048 1.771 +2.48 -0.65", "Ge5 2.108 -1.007 -2.059 +2.43 -1.62", "Ge6 4.022 -0.462 -0.241 +2.50 -1.54", "O7 -2.834 2.250 0.817 -1.30 -0.91", "O8 -1.291 -1.658 -2.111 -1.23 -2.14", "O9 3.854 -1.328 -1.888 -1.26 -1.91", "O10 4.013 1.127 0.654 -1.23 -1.64", "O11 1.635 0.232 2.258 -1.26 -1.25", "Ge12 -0.007 -2.658 1.693 +2.48 -0.58", "O13 -1.130 1.791 3.093 -1.27 -0.79", "O14 1.627 0.096 -3.384 -1.26 -1.02", "O15 4.058 -1.686 1.074 -1.27 -1.45", "O16 1.185 -2.433 -2.452 -1.24 -1.45", "O17 5.833 -0.255 -0.551 -1.25 -1.56", "O18 0.889 -3.045 -5.037 -1.26 -1.88"]}, "primitive_cell_Å": ["4.9873 0.0000 0.0000", "-2.4936 4.3191 0.0000", "0.0000 0.0000 5.6746"], "supercell_matrix": [[0, 1, -2], [2, -1, 0], [-3, -2, 0]], "nearest_image_Å": 12.4}, "run_times": ["r²SCAN relaxation in VASP, with core levels and a triplet's single point (125 atoms): 4,977 s on 16 vCPUs (Intel Xeon).", "r²SCAN relaxation of the perfect cell in VASP, with core levels (126 atoms): 855 s on 16 vCPUs (AMD EPYC).", "r²SCAN single point in VASP, and its Bader charges in critic2, 2 runs (125 to 126 atoms): 471 to 512 s each on 16 vCPUs (AMD EPYC).", "r²SCAN single points without a core hole and with each, in VASP, from a semilocal warm-up, 3 runs (125 to 126 atoms): 599 to 1,207 s each on 16 vCPUs (AMD EPYC).", "HSE06 single point without a core hole, in VASP, from a semilocal warm-up, 2 runs (125 to 126 atoms): 1,133 to 1,327 s each on 16 vCPUs (AMD EPYC).", "HSE06 single point with a core hole, in VASP, from a semilocal warm-up, 5 runs (125 to 126 atoms): 1,120 to 1,855 s each on 16 vCPUs (AMD EPYC, Intel Xeon).", "PBEsol single points without a core hole and with each, in VASP, from a semilocal warm-up, 3 runs (125 to 126 atoms): 282 to 937 s each on 16 vCPUs (AMD EPYC).", "PBEsol single point without a core hole, in VASP, from a semilocal warm-up (126 atoms): 123 s on 16 vCPUs (AMD EPYC)."]}